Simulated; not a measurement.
{"pair": "Y–Sn", "atomic_numbers": [39, 50], "series": ["Short-range repulsion between Y and another atom", "Short-range repulsion between Sn and another atom"], "about": "The energy of two neutral atoms as they're pushed together, over that of the separate atoms in the same method. It sets how an ion scatters and slows in plasma etching, sputtering and implantation. Each value is that of the lowest electronic state found with the nuclei at rest. A real collision can be too fast to stay in that state, and can eject electrons, and in a solid the neighbours change the last few eV.", "method": "All-electron calculations in PySCF, spin-unrestricted, with scalar relativity (spin-free X2C), Gaussian nuclei, density fitting and no spin–orbit coupling. The basis is Dyall's uncontracted all-electron triple-zeta one, to which we added even-tempered diffuse functions, and d and f functions in its gaps. It has no counterpoise correction. Of the functionals, r²SCAN is the main one, and only ωB97M-V has a term for dispersion.", "search": "At each distance r²SCAN searched the spins and the numbers of filled σ, π, δ and φ orbitals, in the like double-zeta basis, with real orbitals and the symmetry C2v. It moved one electron at a time, tried the neighbouring distances' configurations and orbitals, and tried opposite spins on the two atoms. The other methods ranked up to twelve of its configurations within 2 eV of its lowest, in that basis. Its own lowest few and each of theirs were then run in the triple-zeta basis, where each method gives its lowest. They all start from r²SCAN's orbitals, so they can miss a state that it puts higher or lacks, as where Hartree–Fock would part the two spins further, or slide into another of the same symmetry. No solution's stability was tested, so one may be a saddle point, and too high. For each free atom, up to eight within 2 eV were run in every method. A d-block atom was also run from every high-spin filling of its s and d orbitals, and of their hybrids. Under about 100 eV, Hartree–Fock then made a like search of its own for the pair, and gives the lower of its two results. MP2 and CCSD(T) weren't run on that search's states.", "correlated_methods": "CCSD(T) is unrestricted MP2 in the triple-zeta basis, plus the difference between CCSD(T) and MP2 in the double-zeta one, without its highest empty orbitals. For the pair it's the lowest over the configurations that are lowest in r²SCAN, ωB97M-V or MP2. A run with an amplitude over 0.6 has broken down, and isn't counted, for the pair or for an atom. CCSD(T) also needs the same Hartree–Fock determinant in both bases. So under 100 eV it isn't given where a jump in the difference between their MP2 correlation energies suggests otherwise, as at about 0.2% of points. MP2 and CCSD(T) correlate the outer 25 of the 89 electrons, and are given only at distances where a gap still lies between those and the rest. In MP2 tests of four heavy pairs that freeze shallow shells, that raised the repulsion by up to 4% at 20 to 110 eV, and by up to 16% at a few eV.", "formulas": "ZBL, Kr–C and Molière aren't calculations of this pair. They're the general screened Coulomb formulas that simulators of sputtering and implantation use, with the last two on Firsov's screening length, as in SDTrimSP's manual (Mutzke et al., report IPP 2019-02).", "numerical_checks": "A sample of 89 pairs was searched again, about twice as widely. Atoms with open d shells are the hardest to search, and there is one such atom in 39 of those pairs, and two in 14. Of the sample's 1845 distances, the second search was over 0.05 eV lower at 5 (at worst by 0.08 eV, for Mg–La at 2.2 Å, or 4% of its energy of 2.11 eV), and the first at 4 (at worst by 0.12 eV, for Br–Zr at 2 Å, or 7.1% of its energy of -1.67 eV). At 24 test geometries of 12 pairs, a much finer grid, exact integrals on the same density, and dropping fewer nearly dependent functions each moved r²SCAN's repulsion by at most 0.004 eV, and at most 0.7%.", "lab_check": "This sort of pair hasn't been checked against measurements, which we have only for pairs of noble gases. Pairs of noble gases missed our check against 26 curves of 14 pairs, which were fitted to the scattering of fast beams between 1954 and 1974, and mostly come from one review (Leonas, Sov. Phys. Usp. 15, 266 (1973)). At the middles of those curves, from 0.4 to 78 eV, r²SCAN's closest approach is off by a mean 5.4% (the mark was 5%, the signed mean is +3.7% and the worst 13%), CCSD(T)'s by 5.4% and the ZBL formula's by 9.7%. In its changes between pairs, of a mean 0.61 Å, r²SCAN is off by 21% (the mark was a third), with the right sign in 219 of the 222 over 0.1 Å.", "free_atoms_in_r²SCAN": {"Y": {"spin": 1, "highest_filled_level_eV": -3.2}, "Sn": {"spin": 2, "highest_filled_level_eV": -4.41}}, "energies_eV": [{"distance_Å": 0.3, "r²SCAN": 11408.3, "LDA": 11380.5, "PBE0": 11401.4, "ωB97M-V": 11408.5, "Hartree–Fock": 11422.0, "ZBL": 11727.3, "Kr–C": 11093.2, "Molière": 11820.2}, {"distance_Å": 0.35, "r²SCAN": 7835.5, "LDA": 7812.0, "PBE0": 7831.1, "ωB97M-V": 7836.9, "Hartree–Fock": 7853.7, "ZBL": 7843.2, "Kr–C": 7404.1, "Molière": 8258.6}, {"distance_Å": 0.4, "r²SCAN": 5417.9, "LDA": 5398.6, "PBE0": 5414.1, "ωB97M-V": 5418.6, "Hartree–Fock": 5432.6, "MP2": 5426.6, "CCSD(T)": 5427.7, "ZBL": 5430.0, "Kr–C": 5103.5, "Molière": 5949.3}, {"distance_Å": 0.45, "r²SCAN": 3844.9, "LDA": 3829.0, "PBE0": 3842.2, "ωB97M-V": 3845.6, "Hartree–Fock": 3858.4, "MP2": 3851.4, "CCSD(T)": 3852.6, "ZBL": 3864.6, "Kr–C": 3610.5, "Molière": 4379.9}, {"distance_Å": 0.5, "r²SCAN": 2826.4, "LDA": 2813.3, "PBE0": 2824.1, "ωB97M-V": 2827.3, "Hartree–Fock": 2837.2, "MP2": 2831.7, "CCSD(T)": 2832.6, "ZBL": 2812.9, "Kr–C": 2609.9, "Molière": 3276.4}, {"distance_Å": 0.6, "r²SCAN": 1635.1, "LDA": 1625.1, "PBE0": 1633.5, "ωB97M-V": 1636.2, "Hartree–Fock": 1644.5, "MP2": 1638.4, "CCSD(T)": 1639.5, "ZBL": 1570.4, "Kr–C": 1436.3, "Molière": 1896.5}, {"distance_Å": 0.7, "r²SCAN": 978.5, "LDA": 970.6, "PBE0": 977.4, "ωB97M-V": 979.6, "Hartree–Fock": 987.0, "MP2": 981.0, "CCSD(T)": 982.3, "ZBL": 924.0, "Kr–C": 833.4, "Molière": 1132.6}, {"distance_Å": 0.8, "r²SCAN": 586.4, "LDA": 580.4, "PBE0": 585.6, "ωB97M-V": 587.3, "Hartree–Fock": 593.0, "MP2": 587.3, "CCSD(T)": 588.5, "ZBL": 565.3, "Kr–C": 502.6, "Molière": 691.2}, {"distance_Å": 0.9, "r²SCAN": 362.3, "LDA": 357.6, "PBE0": 361.7, "ωB97M-V": 363.0, "Hartree–Fock": 367.6, "MP2": 362.5, "CCSD(T)": 363.6, "ZBL": 356.7, "Kr–C": 311.9, "Molière": 428.7}, {"distance_Å": 1.0, "r²SCAN": 233.3, "LDA": 229.6, "PBE0": 232.9, "ωB97M-V": 234.0, "Hartree–Fock": 238.0, "MP2": 233.2, "CCSD(T)": 234.4, "ZBL": 230.9, "Kr–C": 197.7, "Molière": 269.2}, {"distance_Å": 1.1, "r²SCAN": 155.3, "LDA": 152.1, "PBE0": 155.0, "ωB97M-V": 155.9, "Hartree–Fock": 159.8, "MP2": 155.1, "CCSD(T)": 156.3, "ZBL": 152.8, "Kr–C": 127.3, "Molière": 170.8}, {"distance_Å": 1.2, "r²SCAN": 105.3, "LDA": 102.5, "PBE0": 105.1, "ωB97M-V": 105.9, "Hartree–Fock": 109.7, "MP2": 105.2, "CCSD(T)": 106.3, "ZBL": 103.1, "Kr–C": 82.99, "Molière": 109.3}, {"distance_Å": 1.3, "r²SCAN": 71.93, "LDA": 69.43, "PBE0": 71.85, "ωB97M-V": 72.5, "Hartree–Fock": 76.19, "MP2": 71.88, "CCSD(T)": 72.97, "ZBL": 70.83, "Kr–C": 54.62, "Molière": 70.38}, {"distance_Å": 1.4, "r²SCAN": 49.19, "LDA": 46.96, "PBE0": 49.17, "ωB97M-V": 49.73, "Hartree–Fock": 53.19, "MP2": 49.16, "CCSD(T)": 50.13, "ZBL": 49.47, "Kr–C": 36.22, "Molière": 45.61}, {"distance_Å": 1.5, "r²SCAN": 33.43, "LDA": 31.25, "PBE0": 33.39, "ωB97M-V": 33.87, "Hartree–Fock": 36.93, "MP2": 33.24, "CCSD(T)": 34.1, "ZBL": 35.08, "Kr–C": 24.17, "Molière": 29.71}, {"distance_Å": 1.6, "r²SCAN": 22.4, "LDA": 20.48, "PBE0": 22.41, "ωB97M-V": 22.84, "Hartree–Fock": 25.66, "MP2": 22.28, "CCSD(T)": 23.04, "ZBL": 25.21, "Kr–C": 16.22, "Molière": 19.43}, {"distance_Å": 1.8, "r²SCAN": 9.527, "LDA": 8.009, "PBE0": 9.604, "ωB97M-V": 9.974, "Hartree–Fock": 12.38, "MP2": 9.499, "CCSD(T)": 10.08, "ZBL": 13.49, "Kr–C": 7.39, "Molière": 8.413}, {"distance_Å": 2.0, "r²SCAN": 3.272, "LDA": 2.077, "PBE0": 3.415, "ωB97M-V": 3.781, "Hartree–Fock": 5.895, "MP2": 3.348, "CCSD(T)": 3.791, "ZBL": 7.509, "Kr–C": 3.412, "Molière": 3.687}, {"distance_Å": 2.2, "r²SCAN": 0.257, "LDA": -0.723, "PBE0": 0.437, "ωB97M-V": 0.848, "Hartree–Fock": 2.758, "MP2": 0.468, "CCSD(T)": 0.758, "ZBL": 4.309, "Kr–C": 1.592, "Molière": 1.633}, {"distance_Å": 2.4, "r²SCAN": -1.066, "LDA": -2.006, "PBE0": -0.959, "ωB97M-V": -0.538, "Hartree–Fock": 0.506, "MP2": -0.555, "CCSD(T)": -0.698, "ZBL": 2.531, "Kr–C": 0.749, "Molière": 0.729}, {"distance_Å": 2.6, "r²SCAN": -1.82, "LDA": -2.668, "PBE0": -1.707, "ωB97M-V": -1.402, "Hartree–Fock": -0.741, "MP2": -1.482, "ZBL": 1.513, "Kr–C": 0.355, "Molière": 0.328}], "closest_approach": {"about": "The turning point of a head-on collision with that energy in the centre-of-mass frame, by interpolating each method's energies.", "values": [{"energy_eV": 1, "distance_Å": {"r²SCAN": 2.133, "LDA": 2.061, "PBE0": 2.148, "ωB97M-V": 2.185, "Hartree–Fock": 2.347, "MP2": 2.144, "CCSD(T)": 2.178, "ZBL": 2.765, "Kr–C": 2.323, "Molière": 2.321}, "formulas'_errors_in_%_of_r²SCAN's_distance": {"ZBL": 29.6, "Kr–C": 8.9, "Molière": 8.8}, "of_the_methods_but_Hartree–Fock": {"spread_in_%_of_r²SCAN's_distance": 5.8, "against_ZBL": "all stop the atoms closer together"}}, {"energy_eV": 3, "distance_Å": {"r²SCAN": 2.013, "LDA": 1.957, "PBE0": 2.021, "ωB97M-V": 2.041, "Hartree–Fock": 2.182, "MP2": 2.017, "CCSD(T)": 2.04, "ZBL": 2.335, "Kr–C": 2.034, "Molière": 2.05}, "formulas'_errors_in_%_of_r²SCAN's_distance": {"ZBL": 16.0, "Kr–C": 1.0, "Molière": 1.8}, "of_the_methods_but_Hartree–Fock": {"spread_in_%_of_r²SCAN's_distance": 4.2, "against_ZBL": "all stop the atoms closer together"}}, {"energy_eV": 10, "distance_Å": {"r²SCAN": 1.789, "LDA": 1.756, "PBE0": 1.791, "ωB97M-V": 1.799, "Hartree–Fock": 1.858, "MP2": 1.789, "CCSD(T)": 1.802, "ZBL": 1.901, "Kr–C": 1.723, "Molière": 1.758}, "formulas'_errors_in_%_of_r²SCAN's_distance": {"ZBL": 6.2, "Kr–C": -3.7, "Molière": -1.7}, "of_the_methods_but_Hartree–Fock": {"spread_in_%_of_r²SCAN's_distance": 2.6, "against_ZBL": "all stop the atoms closer together"}}, {"energy_eV": 30, "distance_Å": {"r²SCAN": 1.527, "LDA": 1.51, "PBE0": 1.527, "ωB97M-V": 1.531, "Hartree–Fock": 1.557, "MP2": 1.526, "CCSD(T)": 1.533, "ZBL": 1.547, "Kr–C": 1.446, "Molière": 1.498}, "formulas'_errors_in_%_of_r²SCAN's_distance": {"ZBL": 1.3, "Kr–C": -5.3, "Molière": -1.9}, "of_the_methods_but_Hartree–Fock": {"spread_in_%_of_r²SCAN's_distance": 1.5, "against_ZBL": "all stop the atoms closer together"}}, {"energy_eV": 100, "distance_Å": {"r²SCAN": 1.213, "LDA": 1.206, "PBE0": 1.213, "ωB97M-V": 1.215, "Hartree–Fock": 1.225, "MP2": 1.213, "CCSD(T)": 1.216, "ZBL": 1.208, "Kr–C": 1.156, "Molière": 1.22}, "formulas'_errors_in_%_of_r²SCAN's_distance": {"ZBL": -0.5, "Kr–C": -4.7, "Molière": 0.5}, "of_the_methods_but_Hartree–Fock": {"spread_in_%_of_r²SCAN's_distance": 0.8, "against_ZBL": "they disagree on the sign"}}, {"energy_eV": 300, "distance_Å": {"r²SCAN": 0.942, "LDA": 0.939, "PBE0": 0.941, "ωB97M-V": 0.942, "Hartree–Fock": 0.946, "MP2": 0.942, "CCSD(T)": 0.943, "ZBL": 0.939, "Kr–C": 0.908, "Molière": 0.977}, "formulas'_errors_in_%_of_r²SCAN's_distance": {"ZBL": -0.3, "Kr–C": -3.6, "Molière": 3.7}, "of_the_methods_but_Hartree–Fock": {"spread_in_%_of_r²SCAN's_distance": 0.4, "against_ZBL": "they disagree on the sign"}}, {"energy_eV": 1000, "distance_Å": {"r²SCAN": 0.696, "LDA": 0.694, "PBE0": 0.696, "ωB97M-V": 0.696, "Hartree–Fock": 0.697, "MP2": 0.696, "CCSD(T)": 0.696, "ZBL": 0.685, "Kr–C": 0.666, "Molière": 0.725}, "formulas'_errors_in_%_of_r²SCAN's_distance": {"ZBL": -1.6, "Kr–C": -4.3, "Molière": 4.2}, "of_the_methods_but_Hartree–Fock": {"spread_in_%_of_r²SCAN's_distance": 0.3, "against_ZBL": "all stop the atoms farther apart"}}, {"energy_eV": 3000, "distance_Å": {"r²SCAN": 0.49, "LDA": 0.4892, "PBE0": 0.4899, "ωB97M-V": 0.49, "Hartree–Fock": 0.4906, "MP2": 0.4903, "CCSD(T)": 0.4903, "ZBL": 0.4896, "Kr–C": 0.4782, "Molière": 0.516}, "formulas'_errors_in_%_of_r²SCAN's_distance": {"ZBL": -0.1, "Kr–C": -2.4, "Molière": 5.2}, "of_the_methods_but_Hartree–Fock": {"spread_in_%_of_r²SCAN's_distance": 0.2, "against_ZBL": "they disagree on the sign"}}]}, "momentum_transfer_cross_section": {"about": "The classical scattering integral of 1 − cos θ over the impact area, at that energy in the centre-of-mass frame, by our own quadrature. A calculated curve counts only where it's positive, so the pair's attraction is left out. The nuclear stopping is the energy that the moving atom loses to one at rest, integrated over the impact area, and so is that area times half its loss in a head-on collision. It's for the elements' mean masses, and leaves out electronic stopping.", "values": [{"energy_eV": 100, "area_Å²": {"r²SCAN": 5.4, "LDA": 5.33, "PBE0": 5.39, "ωB97M-V": 5.41, "Hartree–Fock": 5.51, "MP2": 5.39, "CCSD(T)": 5.43, "ZBL": 5.31, "Kr–C": 4.81, "Molière": 5.29}, "formulas'_errors_in_%_of_r²SCAN's_area": {"ZBL": -1.6, "Kr–C": -10.8, "Molière": -2.1}, "nuclear_stopping": {"Y on Sn": {"energy_in_the_laboratory_eV": 175, "eV_Å²": {"r²SCAN": 462.0, "ZBL": 455.0}}, "Sn on Y": {"energy_in_the_laboratory_eV": 234, "eV_Å²": {"r²SCAN": 617.0, "ZBL": 607.0}}}}, {"energy_eV": 300, "area_Å²": {"r²SCAN": 3.33, "LDA": 3.3, "PBE0": 3.33, "ωB97M-V": 3.33, "Hartree–Fock": 3.36, "MP2": 3.33, "CCSD(T)": 3.34, "ZBL": 3.28, "Kr–C": 3.06, "Molière": 3.48}, "formulas'_errors_in_%_of_r²SCAN's_area": {"ZBL": -1.5, "Kr–C": -8.1, "Molière": 4.7}, "nuclear_stopping": {"Y on Sn": {"energy_in_the_laboratory_eV": 525, "eV_Å²": {"r²SCAN": 855.0, "ZBL": 843.0}}, "Sn on Y": {"energy_in_the_laboratory_eV": 701, "eV_Å²": {"r²SCAN": 1140.0, "ZBL": 1130.0}}}}, {"energy_eV": 1000, "area_Å²": {"r²SCAN": 1.85, "LDA": 1.84, "PBE0": 1.85, "ωB97M-V": 1.85, "Hartree–Fock": 1.85, "MP2": 1.85, "CCSD(T)": 1.85, "ZBL": 1.8, "Kr–C": 1.7, "Molière": 2.01}, "formulas'_errors_in_%_of_r²SCAN's_area": {"ZBL": -2.3, "Kr–C": -7.7, "Molière": 8.8}, "nuclear_stopping": {"Y on Sn": {"energy_in_the_laboratory_eV": 1749, "eV_Å²": {"r²SCAN": 1580.0, "ZBL": 1550.0}}, "Sn on Y": {"energy_in_the_laboratory_eV": 2335, "eV_Å²": {"r²SCAN": 2110.0, "ZBL": 2060.0}}}}, {"energy_eV": 3000, "area_Å²": {"r²SCAN": 0.981, "LDA": 0.977, "PBE0": 0.98, "ωB97M-V": 0.981, "Hartree–Fock": 0.983, "MP2": 0.982, "CCSD(T)": 0.982, "ZBL": 0.961, "Kr–C": 0.914, "Molière": 1.08}, "formulas'_errors_in_%_of_r²SCAN's_area": {"ZBL": -2.0, "Kr–C": -6.8, "Molière": 10.2}, "nuclear_stopping": {"Y on Sn": {"energy_in_the_laboratory_eV": 5247, "eV_Å²": {"r²SCAN": 2520.0, "ZBL": 2470.0}}, "Sn on Y": {"energy_in_the_laboratory_eV": 7006, "eV_Å²": {"r²SCAN": 3360.0, "ZBL": 3300.0}}}}]}, "electronic_states": {"about": "In r²SCAN. The screening is the energy as a share of the bare nuclei's repulsion. The spin is the excess of electrons with one spin over those with the other, or 2S. Where S² is well over S(S + 1), the determinant mixes several spin states, and its spin needn't be the true ground state's. Other methods' spins are given where their lowest configuration's differs. A dipole is positive if the second atom's end is. The next configuration's energy is over the lowest's, and is given only where one that was run lies within 1 eV. It has to differ in its numbers of σ, π, δ or φ electrons, or of doubly filled orbitals.", "values": [{"distance_Å": 0.3, "screening": 0.122, "electrons": "33 σ, 38 π, 14 δ, 4 φ", "spin": 5, "S²": 8.75, "highest_filled_level_eV": -4.55, "dipole_D": -1.31, "next_configuration_eV": 0.38, "starts_tried": 19}, {"distance_Å": 0.35, "screening": 0.0977, "electrons": "33 σ, 38 π, 14 δ, 4 φ", "spin": 5, "S²": 8.76, "highest_filled_level_eV": -4.57, "dipole_D": -2.51, "starts_tried": 22}, {"distance_Å": 0.4, "screening": 0.0772, "electrons": "35 σ, 36 π, 14 δ, 4 φ", "spin": 3, "S²": 3.75, "highest_filled_level_eV": -3.69, "dipole_D": -0.93, "next_configuration_eV": 0.68, "starts_tried": 28}, {"distance_Å": 0.45, "screening": 0.0616, "electrons": "36 σ, 36 π, 14 δ, 3 φ", "spin": 3, "S²": 3.76, "highest_filled_level_eV": -4.04, "dipole_D": -0.54, "next_configuration_eV": 0.63, "starts_tried": 26}, {"distance_Å": 0.5, "screening": 0.0503, "electrons": "36 σ, 37 π, 14 δ, 2 φ", "spin": 5, "S²": 8.77, "highest_filled_level_eV": -3.99, "dipole_D": -2.91, "next_configuration_eV": 0.87, "starts_tried": 24}, {"distance_Å": 0.6, "screening": 0.0349, "electrons": "36 σ, 39 π, 14 δ", "spin": 3, "S²": 3.77, "highest_filled_level_eV": -3.76, "dipole_D": -4.56, "next_configuration_eV": 0.19, "starts_tried": 27}, {"distance_Å": 0.7, "screening": 0.0244, "electrons": "36 σ, 39 π, 14 δ", "spin": 3, "S²": 3.76, "highest_filled_level_eV": -3.62, "dipole_D": -4.44, "next_configuration_eV": 0.39, "starts_tried": 26}, {"distance_Å": 0.8, "screening": 0.0167, "electrons": "36 σ, 40 π, 13 δ", "spin": 1, "S²": 0.75, "highest_filled_level_eV": -4.1, "dipole_D": -5.36, "spin_in_other_methods": {"Hartree–Fock": 3}, "next_configuration_eV": 0.02, "starts_tried": 19}, {"distance_Å": 0.9, "screening": 0.0116, "electrons": "36 σ, 40 π, 13 δ", "spin": 1, "S²": 0.75, "highest_filled_level_eV": -4.13, "dipole_D": -5.89, "next_configuration_eV": 0.06, "starts_tried": 19}, {"distance_Å": 1.0, "screening": 0.00831, "electrons": "36 σ, 40 π, 13 δ", "spin": 1, "S²": 0.75, "highest_filled_level_eV": -4.14, "dipole_D": -6.46, "next_configuration_eV": 0.11, "starts_tried": 18}, {"distance_Å": 1.1, "screening": 0.00608, "electrons": "36 σ, 40 π, 13 δ", "spin": 1, "S²": 0.75, "highest_filled_level_eV": -4.11, "dipole_D": -6.82, "next_configuration_eV": 0.29, "starts_tried": 19}, {"distance_Å": 1.2, "screening": 0.0045, "electrons": "36 σ, 40 π, 13 δ", "spin": 1, "S²": 0.75, "highest_filled_level_eV": -4.04, "dipole_D": -6.86, "next_configuration_eV": 0.6, "starts_tried": 15}, {"distance_Å": 1.3, "screening": 0.00333, "electrons": "36 σ, 40 π, 13 δ", "spin": 1, "S²": 0.75, "highest_filled_level_eV": -3.6, "dipole_D": -6.67, "next_configuration_eV": 0.77, "starts_tried": 15}, {"distance_Å": 1.4, "screening": 0.00245, "electrons": "36 σ, 40 π, 13 δ", "spin": 1, "S²": 0.76, "highest_filled_level_eV": -3.18, "dipole_D": -6.4, "next_configuration_eV": 0.26, "starts_tried": 18}, {"distance_Å": 1.5, "screening": 0.00179, "electrons": "37 σ, 40 π, 12 δ", "spin": 1, "S²": 0.76, "highest_filled_level_eV": -3.78, "dipole_D": -2.7, "next_configuration_eV": 0.18, "starts_tried": 18}, {"distance_Å": 1.6, "screening": 0.00128, "electrons": "37 σ, 40 π, 12 δ", "spin": 1, "S²": 0.76, "highest_filled_level_eV": -3.76, "dipole_D": -2.58, "next_configuration_eV": 0.52, "starts_tried": 14}, {"distance_Å": 1.8, "screening": 0.000611, "electrons": "37 σ, 40 π, 12 δ", "spin": 1, "S²": 0.76, "highest_filled_level_eV": -3.79, "dipole_D": -2.21, "starts_tried": 14}, {"distance_Å": 2.0, "screening": 0.000233, "electrons": "37 σ, 40 π, 12 δ", "spin": 1, "S²": 0.77, "highest_filled_level_eV": -3.9, "dipole_D": -2.8, "starts_tried": 15}, {"distance_Å": 2.2, "screening": 2.01e-05, "electrons": "37 σ, 40 π, 12 δ", "spin": 1, "S²": 0.79, "highest_filled_level_eV": -3.93, "dipole_D": -4.12, "next_configuration_eV": 0.46, "starts_tried": 16}, {"distance_Å": 2.4, "screening": -9.11e-05, "electrons": "38 σ, 39 π, 12 δ", "spin": 1, "S²": 1.22, "highest_filled_level_eV": -4.06, "dipole_D": -3.29, "spin_in_other_methods": {"Hartree–Fock": 3}, "next_configuration_eV": 0.05, "starts_tried": 22}, {"distance_Å": 2.6, "screening": -0.000169, "electrons": "38 σ, 39 π, 12 δ", "spin": 1, "S²": 1.18, "highest_filled_level_eV": -3.83, "dipole_D": -3.79, "spin_in_other_methods": {"PBE0": 3, "ωB97M-V": 3, "Hartree–Fock": 3, "MP2": 3}, "next_configuration_eV": 0.13, "starts_tried": 19}]}, "convergence_with_the_basis": [{"distance_Å": 0.5, "r²SCAN_eV": {"double_zeta": 2847.9, "triple_zeta": 2826.4, "quadruple_zeta": 2816.2}, "triple_over_quadruple_in_%": 0.4}, {"distance_Å": 0.9, "r²SCAN_eV": {"double_zeta": 365.2, "triple_zeta": 362.3, "quadruple_zeta": 361.1}, "triple_over_quadruple_in_%": 0.3}, {"distance_Å": 1.5, "r²SCAN_eV": {"double_zeta": 33.6, "triple_zeta": 33.43, "quadruple_zeta": 33.23}, "triple_over_quadruple_in_%": 0.6}, {"distance_Å": 2.0, "r²SCAN_eV": {"double_zeta": 3.277, "triple_zeta": 3.272, "quadruple_zeta": 3.237}, "triple_over_quadruple_in_%": 1.1}], "against_VASP": {"about": "How close VASP's PAW files can come. These are other runs than those above: r²SCAN without spin and with Fermi smearing of 0.3 eV, for the pair and its atoms, so that both codes treat spin and occupations alike. The values are free energies. VASP had its PBE-made files, a cubic box of 11 Å and the stated cutoff. Its error is against PySCF with all electrons, and includes those of its frozen cores, its overlapping spheres, its cutoff and its box, and that of PySCF's basis. The box's reached 3.5% in tests with Cs, at 3 eV. VASP's error is given as a percentage only where the all-electron repulsion is over 3 eV. A null is a run that didn't converge or finish, as VASP's may not where its spheres overlap far.", "values": [{"distance_Å": 1.0, "all_electrons_eV": 233.2, "VASP_eV": {"Y_sv and Sn at 400 eV": 109.4, "Y_sv and Sn_d at 400 eV": 181.8, "Y_sv_GW and Sn_sv_GW at 900 eV": 251.9}, "error_in_%": {"Y_sv and Sn at 400 eV": -53.1, "Y_sv and Sn_d at 400 eV": -22.1, "Y_sv_GW and Sn_sv_GW at 900 eV": 8.0}}, {"distance_Å": 1.1, "all_electrons_eV": 155.3, "VASP_eV": {"Y_sv and Sn at 400 eV": 77.66, "Y_sv and Sn_d at 400 eV": 117.6, "Y_sv_GW and Sn_sv_GW at 900 eV": 163.5}, "error_in_%": {"Y_sv and Sn at 400 eV": -50.0, "Y_sv and Sn_d at 400 eV": -24.3, "Y_sv_GW and Sn_sv_GW at 900 eV": 5.3}}, {"distance_Å": 1.2, "all_electrons_eV": 105.4, "VASP_eV": {"Y_sv and Sn at 400 eV": 55.36, "Y_sv and Sn_d at 400 eV": 80.73, "Y_sv_GW and Sn_sv_GW at 900 eV": 107.9}, "error_in_%": {"Y_sv and Sn at 400 eV": -47.5, "Y_sv and Sn_d at 400 eV": -23.4, "Y_sv_GW and Sn_sv_GW at 900 eV": 2.4}}, {"distance_Å": 1.3, "all_electrons_eV": 71.97, "VASP_eV": {"Y_sv and Sn at 400 eV": 39.88, "Y_sv and Sn_d at 400 eV": 57.84, "Y_sv_GW and Sn_sv_GW at 900 eV": 72.52}, "error_in_%": {"Y_sv and Sn at 400 eV": -44.6, "Y_sv and Sn_d at 400 eV": -19.6, "Y_sv_GW and Sn_sv_GW at 900 eV": 0.8}}, {"distance_Å": 1.4, "all_electrons_eV": 49.1, "VASP_eV": {"Y_sv and Sn at 400 eV": 29.16, "Y_sv and Sn_d at 400 eV": 41.6, "Y_sv_GW and Sn_sv_GW at 900 eV": 49.08}, "error_in_%": {"Y_sv and Sn at 400 eV": -40.6, "Y_sv and Sn_d at 400 eV": -15.3, "Y_sv_GW and Sn_sv_GW at 900 eV": 0.0}}, {"distance_Å": 1.5, "all_electrons_eV": 33.31, "VASP_eV": {"Y_sv and Sn at 400 eV": 21.55, "Y_sv and Sn_d at 400 eV": 29.52, "Y_sv_GW and Sn_sv_GW at 900 eV": 33.17}, "error_in_%": {"Y_sv and Sn at 400 eV": -35.3, "Y_sv and Sn_d at 400 eV": -11.4, "Y_sv_GW and Sn_sv_GW at 900 eV": -0.4}}, {"distance_Å": 1.6, "all_electrons_eV": 22.39, "VASP_eV": {"Y_sv and Sn at 400 eV": 15.85, "Y_sv and Sn_d at 400 eV": 20.55, "Y_sv_GW and Sn_sv_GW at 900 eV": 22.25}, "error_in_%": {"Y_sv and Sn at 400 eV": -29.2, "Y_sv and Sn_d at 400 eV": -8.2, "Y_sv_GW and Sn_sv_GW at 900 eV": -0.6}}, {"distance_Å": 1.8, "all_electrons_eV": 9.567, "VASP_eV": {"Y_sv and Sn at 400 eV": 7.89, "Y_sv and Sn_d at 400 eV": 9.182, "Y_sv_GW and Sn_sv_GW at 900 eV": 9.486}, "error_in_%": {"Y_sv and Sn at 400 eV": -17.5, "Y_sv and Sn_d at 400 eV": -4.0, "Y_sv_GW and Sn_sv_GW at 900 eV": -0.8}}, {"distance_Å": 2.0, "all_electrons_eV": 3.307, "VASP_eV": {"Y_sv and Sn at 400 eV": 3.017, "Y_sv and Sn_d at 400 eV": 3.278, "Y_sv_GW and Sn_sv_GW at 900 eV": 3.269}, "error_in_%": {"Y_sv and Sn at 400 eV": -8.8, "Y_sv and Sn_d at 400 eV": -0.9, "Y_sv_GW and Sn_sv_GW at 900 eV": -1.1}}, {"distance_Å": 2.2, "all_electrons_eV": 0.184, "VASP_eV": {"Y_sv and Sn at 400 eV": 0.189, "Y_sv and Sn_d at 400 eV": 0.216, "Y_sv_GW and Sn_sv_GW at 900 eV": 0.179}}, {"distance_Å": 2.4, "all_electrons_eV": -1.361, "VASP_eV": {"Y_sv and Sn at 400 eV": -1.325, "Y_sv and Sn_d at 400 eV": -1.327, "Y_sv_GW and Sn_sv_GW at 900 eV": -1.344}}]}, "notes_on_the_results": {"doubts": ["CCSD(T) isn't given at 2.6 Å, where its two bases seem to have ended in unlike determinants."]}, "run_times": ["a free atom's levels in PySCF, in r²SCAN and then Hartree–Fock, to choose its frozen core, 2 runs (1 atoms): 4 to 9 s each on 16 vCPUs (AMD EPYC).", "all-electron runs of a free atom in PySCF: a search of its configurations in r²SCAN, and then LDA, PBE0, ωB97M-V, Hartree–Fock, MP2 and CCSD(T), 2 runs (1 atoms): 31 to 101 s each on 16 vCPUs (AMD EPYC).", "all-electron runs of the pair at each distance in PySCF: a search of its configurations in r²SCAN, and then LDA, PBE0, ωB97M-V, Hartree–Fock, MP2 and CCSD(T) (2 atoms): 7,897 s on 32 vCPUs (AMD EPYC).", "a search of the pair's configurations, in all-electron Hartree–Fock in PySCF (2 atoms): 3,643 s on 16 vCPUs (AMD EPYC).", "all-electron runs of a free atom in PySCF, from each high-spin filling of its s and d orbitals: r²SCAN, LDA, PBE0, ωB97M-V, Hartree–Fock, MP2 and CCSD(T) (1 atoms): 120 s on 16 vCPUs (AMD EPYC).", "a wider search of the pair's configurations, in all-electron r²SCAN in PySCF (2 atoms): 1,190 s on 32 vCPUs (Intel Xeon).", "all-electron r²SCAN single points without spin in PySCF, of the pair and its atoms (2 atoms): 201 s on 16 vCPUs (AMD EPYC)."]}